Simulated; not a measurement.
{"formula": "La2MnInS5", "space_group": "Cmc2_1", "property": "altermagnetism and spin splitting", "method": {"name": "r²SCAN", "program": "dft", "known_error": "Its classing of a given order agreed with a second analysis for all 137 antiferromagnets in our tests, so it is as sure as the calculated order and structure."}, "notes": ["The remaining notes are on the crystal's structure and ground state.", "A non-collinear magnetic order, of which none was calculated, may be lower.", "Without a U, r²SCAN can turn an insulating sulfide or selenide with moments into a metal, as r²SCAN did GaV₄S₈ in our tests, though most such metals had no gap in HSE06 either.", "r²SCAN can give a metal moments that are too large, or that the real one lacks, and can choose the wrong order."], "caution": "The crystal's structure or ground state is in some doubt; see the notes after the results.", "structure": {"cell": {"a": 4.077, "b": 16.923, "c": 11.95}, "sites": [["La", "4a", 0, 0.1196, 0], ["La", "4a", 0, 0.1295, 0.4011], ["Mn", "4a", 0, 0.4973, 0.2131], ["In", "4a", 0, 0.196, 0.6955], ["S", "4a", 0, 0.0391, 0.6307], ["S", "4a", 0, 0.291, 0.0359], ["S", "4a", 0, 0.3018, 0.3547], ["S", "4a", 0, 0.3587, 0.6925], ["S", "4a", 0, 0.5002, 0.9106]], "relaxed_in": "r²SCAN", "starting_structure": "a calculated one from the Alexandria database"}, "values": {"is_altermagnet": false, "largest_spin_moment_within_a_sphere_μB": 3.99, "best_other_order_less_best_altermagnet_meV_per_magnetic_atom": -15}, "ground_state": {"method": "r²SCAN", "program": "dft", "energy_above_hull_meV_per_atom": 101, "magnetic_order": "antiferromagnetic"}, "notes_on_the_results": {"notes": ["In the calculated order, spins are opposed in all of the Mn–Mn pairs at 4.08 Å. The real crystal's pattern can be another.", "It isn't an altermagnet, since a translation takes one spin's atoms to the other's, which makes the two spins' bands the same at every k-point. Of the orders that were searched, the best altermagnet lies 15 meV per Mn higher. That compares the best order of each sort on the structure and k-points of the search's rougher runs, and so leaves out what each gains by relaxing.", "The remaining notes are on the crystal's structure and ground state.", "In its magnetic order, a distortion shifts atoms by up to 0.02 Å, which is averaged out in the structure that is given."]}}